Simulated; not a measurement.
{"material": "amorphous SiO₂/largely crystalline HfO₂ with an oxide layer of 75% Ti and 25% Nb", "family": "dipole layers between amorphous silica and largely crystalline hafnia", "design": {"dopant": "Ti", "codopant": "Nb", "share": 25}, "added_cations_1e14_per_cm2": {"Nb": 1.81, "Ti": 5.44}, "method": "Learned potentials made this structure. NEP89 quenched the two films, and PET-MAD relaxed them, and then, with every mass set to 25 u, melted the middle of the stack at 5000 K, held it at 3200 K for 4.5 ps, cooled it to 1400 K in 9 ps and then to 100 K, and relaxed it. r²SCAN at 500 eV (PAW, Γ point, dipole correction) then relaxed it for up to 12 steps, towards 0.12 eV/Å. Atoms tagged 0 stayed where the potentials put them, and those tagged 2 moved as one body. The undoped stacks' and crystalline oxides' values were calculated beforehand in the DFT code, with the same PAW files. A threshold shift is the vacuum step of a blank, which is the same stack with a layer of HfO₂, less this stack's.", "check_against_measurements": "This method missed its check: for six elements, differences between mean shifts were 0.32 V off, where 0.25 was allowed and predicting no change gives 0.44. That supports a large change's direction, and not its size. The other quantities are unchecked. No measured shift was compared for Nb. Measured with Ti alone, in other stacks: about +0.25 V for 1 nm of its oxide (Maeng et al., Applied Physics Letters 96, 082905, 2010).", "limits": "There is no silicon channel, gate metal or fixed charge, and the layer was put at the interface by hand. The potentials have no explicit long-range electrostatics. PET-MAD's energies favour large dipoles more than r²SCAN's do, so it probably exaggerates differences between layers. The slab's free faces can set its gap. The melt's height is fixed by an assumed volume for each oxide, which the added thickness mostly repeats.", "note": "This is one small glass. Its step scatters from glass to glass by 0.6 to 1.2 V, depending on the layer, so only the mean of many is a prediction. A state's shares are as the DFT code divides it among the atoms, and another division would give other shares.", "zero_of_the_shifts": "The blank only adds HfO₂ to HfO₂, which should shift nothing, yet its vacuum step lies 0.26 ± 0.05 V from that of the stack with no layer, for an unknown cause. So the zero of these shifts is unsure by about that much, and those from the blank were mostly more negative than the measured ones. This layer's mean shift is negative from the blank and positive from the stack with no layer, so the calculation doesn't show which way it moves a threshold.", "threshold_shift_of_all_cells_V": {"mean": -0.107, "standard_error": 0.066, "cells": 125, "mean_from_the_stack_with_no_layer": 0.155}, "r2SCAN": {"vacuum_step_hafnia_less_silica_eV": -0.868, "slab_gap_eV": 2.744, "highest_filled_state_shares": {"Si": 0.0, "O": 0.95, "Hf": 0.04, "Ti": 0.0, "Nb": 0.0}, "lowest_empty_state_shares": {"Si": 0.02, "O": 0.22, "Hf": 0.02, "Ti": 0.73, "Nb": 0.01}, "threshold_shift_V": -0.997, "largest_force_left_eV_per_angstrom": 0.095, "dopants": {"Nb": {"effective_coordination_number": 4.49, "oxygen_bond_angstrom": 1.901, "share_of_its_oxygens_on_Si": 0.22, "share_of_its_oxygens_on_Hf": 0.44}, "Ti": {"effective_coordination_number": 4.49, "oxygen_bond_angstrom": 1.872, "share_of_its_oxygens_on_Si": 0.52, "share_of_its_oxygens_on_Hf": 0.48}}, "Si_O_Si_bridges": 40, "oxygens_on_one_Si": 16, "O_O_bonds": 0}, "structure_from_the_learned_potentials": {"cell_angstrom": [10.5, 10.5, 29.0], "elements": "Si O O O O Si O Si O O O O O O O O Si O O O O Si Si O Si Si Si Si O O O O O O O O O Si O O O Si Si O O O Si O Si Si Si Si O O Si O O O O O O O Si Si O O Si Si O Si O O O O O O O Hf O O O O O O Hf Hf Hf Hf Hf Hf Hf O O Hf Hf Hf Hf Hf Hf Hf Hf Hf Hf O O O O O Hf O O O Hf O O Hf O O O O O O O O O O O O O Hf O O Hf O O O O O Hf O O O O O O O Ti O O Nb O O O Ti O Ti O O Ti O O O O O O O Nb Ti Ti", "tags": "0000011001100101111111111000100010000001101111100111010010010100111111102211121211121211122221211111122122122111212211122212221222112222111221121111111111111111111111111", "positions_angstrom": [[9.438, 1.567, 7.263], [3.667, 6.087, 7.423], [10.252, 8.343, 5.643], [7.912, 2.169, 7.416], [0.241, 3.894, 8.544], [2.119, 6.567, 11.407], [8.321, 4.007, 12.979], [0.986, 3.529, 7.171], [6.335, 0.138, 7.178], [7.05, 5.498, 11.166], [4.653, 10.086, 10.472], [3.45, 8.221, 8.946], [4.907, 9.695, 5.286], [0.928, 1.883, 11.069], [9.073, 8.654, 8.142], [0.745, 4.356, 16.058], [10.303, 8.159, 15.939], [7.218, 0.062, 10.505], [9.653, 4.706, 10.904], [4.249, 9.469, 12.93], [2.889, 7.999, 11.281], [6.357, 6.809, 10.519], [8.46, 0.004, 11.517], [10.16, 8.678, 14.329], [10.478, 5.17, 9.57], [6.342, 1.71, 7.533], [2.511, 9.424, 8.356], [1.383, 8.343, 5.846], [2.258, 3.254, 12.896], [2.467, 2.821, 7.294], [5.47, 8.047, 7.226], [5.261, 2.635, 6.717], [0.082, 2.29, 13.802], [9.355, 0.16, 6.483], [1.267, 4.969, 6.497], [10.402, 2.577, 6.407], [9.43, 6.233, 8.883], [3.481, 10.419, 5.698], [10.253, 1.352, 8.657], [1.73, 10.309, 9.479], [5.343, 6.381, 9.334], [2.72, 5.62, 6.176], [5.398, 2.35, 13.275], [8.808, 6.516, 12.791], [5.792, 1.71, 9.102], [5.51, 7.727, 11.542], [3.308, 4.456, 13.19], [7.583, 8.795, 5.898], [6.082, 9.27, 6.362], [5.773, 0.799, 10.449], [4.298, 8.804, 11.466], [9.027, 7.691, 9.409], [2.229, 6.995, 5.412], [9.978, 7.929, 10.701], [9.071, 9.065, 6.554], [2.196, 9.582, 5.128], [10.438, 9.356, 17.069], [1.453, 8.596, 7.452], [3.56, 4.339, 5.51], [7.498, 7.748, 9.9], [3.37, 10.364, 7.338], [1.375, 5.896, 10.092], [4.518, 7.212, 8.235], [3.714, 2.834, 6.197], [0.315, 7.35, 18.852], [5.208, 7.729, 17.468], [1.256, 2.003, 12.673], [8.462, 5.172, 11.912], [5.377, 8.384, 20.237], [0.48, 0.751, 9.966], [5.588, 1.728, 11.778], [3.457, 1.497, 5.267], [0.246, 9.767, 21.846], [3.75, 1.993, 22.054], [1.03, 6.84, 12.582], [8.487, 1.318, 12.408], [3.744, 9.477, 18.295], [7.249, 0.521, 23.435], [5.544, 3.292, 20.254], [7.245, 9.767, 21.848], [1.555, 0.537, 19.533], [8.933, 2.725, 20.282], [1.968, 3.112, 20.288], [5.497, 6.928, 23.866], [7.101, 2.184, 19.559], [3.748, 0.519, 23.433], [7.965, 9.141, 14.535], [7.14, 9.215, 19.647], [3.756, 7.391, 19.185], [1.997, 8.358, 22.33], [8.998, 3.111, 22.35], [8.996, 4.485, 23.819], [1.999, 1.671, 23.87], [0.305, 5.675, 19.872], [5.498, 8.358, 22.33], [0.272, 9.227, 19.439], [8.861, 0.412, 17.216], [7.199, 3.726, 16.542], [7.078, 5.506, 19.907], [3.608, 4.172, 19.599], [3.486, 0.122, 19.824], [7.247, 5.777, 23.445], [3.747, 5.778, 23.444], [6.046, 0.492, 19.733], [8.997, 6.927, 23.865], [5.496, 9.732, 23.797], [2.956, 6.858, 17.385], [1.995, 4.485, 23.819], [5.499, 3.11, 22.351], [3.203, 5.508, 11.973], [7.032, 5.704, 16.329], [7.337, 7.176, 18.761], [0.247, 5.777, 23.443], [4.987, 5.771, 19.526], [3.746, 4.518, 21.865], [0.248, 0.521, 23.433], [9.423, 0.425, 19.178], [4.803, 3.852, 13.163], [0.153, 4.135, 18.718], [0.246, 4.519, 21.864], [5.497, 4.486, 23.819], [7.248, 4.52, 21.864], [2.245, 8.647, 20.196], [0.248, 1.996, 22.055], [9.0, 9.73, 23.798], [1.996, 6.927, 23.864], [7.312, 4.132, 18.518], [3.748, 7.241, 22.048], [0.246, 7.241, 22.047], [8.998, 8.356, 22.33], [2.263, 2.037, 15.841], [7.484, 9.511, 17.699], [1.999, 3.11, 22.35], [8.998, 1.67, 23.872], [7.247, 7.24, 22.047], [7.25, 1.995, 22.056], [7.477, 1.858, 17.594], [4.858, 0.653, 16.619], [0.239, 2.252, 19.376], [5.5, 1.67, 23.872], [1.999, 9.732, 23.799], [3.037, 4.221, 17.541], [8.99, 8.66, 20.29], [3.743, 9.766, 21.845], [8.34, 9.208, 12.519], [6.704, 2.388, 14.231], [0.426, 2.695, 15.756], [8.913, 3.092, 15.581], [1.834, 0.542, 13.095], [2.224, 5.601, 16.302], [9.853, 10.39, 10.729], [8.919, 5.824, 20.391], [3.246, 9.331, 15.448], [4.661, 9.315, 16.561], [3.068, 5.22, 14.628], [6.962, 7.387, 16.977], [10.489, 1.805, 17.314], [5.25, 3.368, 16.343], [8.525, 2.452, 13.821], [3.777, 1.973, 18.721], [6.219, 8.759, 15.416], [0.819, 6.93, 15.935], [4.318, 1.462, 14.092], [8.502, 0.358, 15.172], [8.663, 7.814, 15.963], [2.447, 5.844, 19.84], [3.872, 2.239, 16.839], [3.29, 10.486, 14.021], [10.014, 7.804, 12.539]]}, "structure_after_r2SCAN": {"cell_angstrom": [10.5, 10.5, 29.0], "elements": "Si O O O O Si O Si O O O O O O O O Si O O O O Si Si O Si Si Si Si O O O O O O O O O Si O O O Si Si O O O Si O Si Si Si Si O O Si O O O O O O O Si Si O O Si Si O Si O O O O O O O Hf O O O O O O Hf Hf Hf Hf Hf Hf Hf O O Hf Hf Hf Hf Hf Hf Hf Hf Hf Hf O O O O O Hf O O O Hf O O Hf O O O O O O O O O O O O O Hf O O Hf O O O O O Hf O O O O O O O Ti O O Nb O O O Ti O Ti O O Ti O O O O O O O Nb Ti Ti", "tags": "0000011001100101111111111000100010000001101111100111010010010100111111102211121211121211122221211111122122122111212211122212221222112222111221121111111111111111111111111", "positions_angstrom": [[9.438, 1.567, 7.263], [3.667, 6.087, 7.423], [10.252, 8.343, 5.643], [7.912, 2.169, 7.416], [0.241, 3.894, 8.544], [2.135, 6.491, 11.391], [8.332, 3.971, 12.954], [0.986, 3.529, 7.171], [6.335, 0.138, 7.178], [7.039, 5.431, 11.119], [4.616, 10.004, 10.484], [3.45, 8.221, 8.946], [4.907, 9.695, 5.286], [0.907, 1.755, 11.068], [9.073, 8.654, 8.142], [0.565, 3.759, 15.914], [10.037, 7.604, 15.792], [7.16, -0.049, 10.396], [9.667, 4.704, 10.895], [4.354, 9.466, 12.995], [2.958, 7.902, 11.335], [6.368, 6.779, 10.52], [8.374, -0.131, 11.44], [10.012, 8.363, 14.297], [10.485, 5.175, 9.558], [6.342, 1.71, 7.533], [2.511, 9.424, 8.356], [1.383, 8.343, 5.846], [2.187, 3.06, 12.876], [2.467, 2.821, 7.294], [5.47, 8.047, 7.226], [5.261, 2.635, 6.717], [-0.02, 1.937, 13.691], [9.355, 0.16, 6.483], [1.267, 4.969, 6.497], [10.402, 2.577, 6.407], [9.43, 6.233, 8.883], [3.481, 10.419, 5.698], [10.253, 1.352, 8.657], [1.705, 10.266, 9.476], [5.334, 6.391, 9.344], [2.72, 5.62, 6.176], [5.29, 2.22, 13.254], [8.731, 6.497, 12.753], [5.756, 1.677, 9.095], [5.572, 7.692, 11.598], [3.238, 4.266, 13.112], [7.583, 8.795, 5.898], [6.082, 9.27, 6.362], [5.731, 0.72, 10.418], [4.33, 8.762, 11.546], [9.04, 7.687, 9.403], [2.229, 6.995, 5.412], [10.034, 7.909, 10.655], [9.071, 9.065, 6.554], [2.196, 9.582, 5.128], [10.149, 8.709, 17.002], [1.453, 8.596, 7.452], [3.56, 4.339, 5.51], [7.515, 7.71, 9.901], [3.37, 10.364, 7.338], [1.392, 5.893, 10.041], [4.518, 7.212, 8.235], [3.714, 2.834, 6.197], [-0.006, 6.636, 18.673], [4.906, 6.983, 17.236], [1.263, 1.755, 12.66], [8.448, 5.138, 11.879], [5.063, 7.718, 20.048], [0.438, 0.68, 9.947], [5.558, 1.604, 11.771], [3.457, 1.497, 5.267], [-0.077, 9.052, 21.652], [3.427, 1.278, 21.86], [1.02, 6.742, 12.544], [8.311, 1.208, 12.3], [3.497, 8.824, 18.065], [6.926, -0.194, 23.241], [5.18, 2.56, 20.06], [6.922, 9.052, 21.654], [1.239, -0.168, 19.336], [8.623, 2.04, 20.102], [1.691, 2.39, 20.084], [5.174, 6.212, 23.672], [6.793, 1.533, 19.374], [3.425, -0.196, 23.239], [7.646, 8.494, 14.296], [6.837, 8.549, 19.463], [3.463, 6.699, 19.06], [1.674, 7.643, 22.136], [8.675, 2.396, 22.156], [8.673, 3.77, 23.626], [1.676, 0.956, 23.676], [-0.008, 4.965, 19.699], [5.175, 7.642, 22.136], [-0.058, 8.526, 19.234], [8.532, -0.249, 17.035], [6.988, 3.122, 16.389], [6.793, 4.882, 19.743], [3.307, 3.493, 19.414], [3.162, -0.59, 19.616], [6.924, 5.062, 23.251], [3.424, 5.063, 23.25], [5.768, -0.178, 19.522], [8.674, 6.211, 23.672], [5.173, 9.017, 23.603], [2.58, 6.338, 17.28], [1.672, 3.77, 23.625], [5.175, 2.394, 22.157], [3.136, 5.348, 11.925], [6.859, 5.084, 16.149], [7.022, 6.524, 18.582], [-0.076, 5.062, 23.249], [4.681, 5.087, 19.387], [3.422, 3.802, 21.671], [-0.075, -0.194, 23.24], [9.074, -0.258, 19.019], [4.756, 3.737, 13.065], [-0.158, 3.419, 18.545], [-0.077, 3.804, 21.67], [5.174, 3.771, 23.625], [6.925, 3.804, 21.67], [1.956, 7.958, 19.985], [-0.075, 1.281, 21.861], [8.677, 9.015, 23.604], [1.673, 6.212, 23.67], [7.019, 3.489, 18.392], [3.424, 6.526, 21.855], [-0.077, 6.525, 21.853], [8.675, 7.641, 22.137], [2.0, 1.36, 15.617], [7.173, 8.828, 17.511], [1.676, 2.395, 22.156], [8.675, 0.954, 23.678], [6.924, 6.525, 21.854], [6.926, 1.28, 21.862], [7.216, 1.226, 17.414], [4.34, -0.06, 16.067], [-0.077, 1.537, 19.211], [5.177, 0.955, 23.679], [1.675, 9.017, 23.605], [2.786, 3.602, 17.343], [8.674, 7.964, 20.1], [3.42, 9.051, 21.652], [8.293, 9.071, 12.405], [6.629, 2.302, 14.191], [0.215, 2.087, 15.682], [8.777, 2.523, 15.496], [1.895, 0.306, 13.042], [1.942, 5.075, 16.165], [9.783, 10.33, 10.67], [8.626, 5.162, 20.26], [2.949, 8.62, 15.112], [4.285, 8.528, 16.299], [2.952, 4.944, 14.573], [6.685, 6.77, 16.783], [10.225, 1.091, 17.156], [5.05, 2.761, 16.358], [8.462, 2.35, 13.653], [3.496, 1.218, 18.424], [5.923, 8.067, 15.223], [0.521, 6.351, 15.718], [4.168, 1.42, 14.074], [8.063, -0.337, 15.066], [8.419, 7.226, 15.72], [2.137, 5.154, 19.672], [3.616, 1.65, 16.615], [3.245, 10.27, 14.184], [10.036, 7.735, 12.494]]}, "run_times": ["melt and quench of 2 cells with the learned potential PET-MAD, 64 runs (169 atoms): 2,472 to 5,498 s each on 4 vCPUs (AMD EPYC, Intel Xeon).", "r²SCAN relaxation, 127 runs (169 atoms): 113 to 826 s each on 16 vCPUs (AMD EPYC, Intel Xeon).", "HSE06 single point, 4 runs (169 atoms): 507 to 950 s each on 16 vCPUs (AMD EPYC, Intel Xeon)."]}